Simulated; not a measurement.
{"formula": "U3Fe2Ge7", "space_group": "Cmmm", "property": "orbital make-up of the electronic states", "method": {"name": "r²SCAN, with Löwdin's projections of the states", "program": "our DFT code", "known_error": "In our tests on 61 crystals, our DFT code and VASP agreed within 0.05 eV on a centre and 1 point on a share nine times in ten, but another choice of orbitals often changes a share by 10 to 60% of itself, and typically moves a centre by 0.1 eV, or by 0.3 for an early metal's d and 0.7 for a metal's p."}, "notes": ["Our DFT code projects the states on free atoms' orbitals, made orthogonal by Löwdin's method, and our own script averages over energy, so counts and shares are approximate.", "A shell's centre is the mean energy of the middle 80% of its filled states, over all its element's atoms, and its marks are the means around their 10% and 90% points. Its count includes its share of the bonds, so a formally empty shell has one too.", "Energies are from the Fermi level, and states are counted down to −12 eV, or −17 for U 6d, Ge 4s and Ge 4p. A shell may have gaps between its marks, so its centre is a mean and needn't be a level. Weight in a distant band can pull a mark far out, and the centre too.", "In reality the 5f states of U are much changed by spin–orbit coupling and by correlation, which are left out, so their figures are only a rough guide.", "Densities of states are of both spins, and are converged to about 5%, except beside narrow peaks and in dips. Those at the Fermi level are averaged over about 0.1 eV, so beside a steep edge they take in its tail.", "The rest of the states lies in shells that aren't named, such as most elements' outer s, or in no orbital, as between the atoms. Most metals' empty p shells aren't projected on, so their neighbours' counts and shares take in part of that weight.", "The d shell of U is wide enough to take in part of the neighbours' states, so its weight in the filled states and at the Fermi level can be too high.", "The remaining notes are on the crystal's structure and ground state.", "r²SCAN puts the magnetic metals Cr, Fe and Co too low in energy beside many of their compounds, so one that has been made can seem unstable, most of all where that element is among its competing phases.", "A partly filled 5f shell has several states in r²SCAN, and a calculation can end in one that is up to 0.1 eV per atom above the lowest, with another gap and another ranking of the magnetic orders. In our tests, r²SCAN's volumes for metals with moments on uranium ran from 4% too small to 7% too large.", "DFT can miss strong correlation in the 5f bands of uranium, so the real states at the Fermi level may be quite different.", "r²SCAN can give a metal moments that are too large, or that the real one lacks, and can choose the wrong order."], "caution": "The crystal's structure or ground state is in some doubt; see the notes after the results.", "structure": {"cell": {"a": 4.166, "b": 25.148, "c": 4.246}, "sites": [["U", "2a", 0, 0, 0], ["U", "4j", 0, 0.3162, 0.5], ["Fe", "4i", 0, 0.1256, 0], ["Ge", "2c", 0.5, 0, 0.5], ["Ge", "4i", 0, 0.2193, 0], ["Ge", "4i", 0, 0.414, 0], ["Ge", "4j", 0, 0.0868, 0.5]], "relaxed_in": "r²SCAN", "starting_structure": "a measured one from the Crystallography Open Database"}, "values": {"filled_shells": {"U 6d": {"electrons_per_atom": 2.8, "centre_eV": -3.43, "lower_mark_eV": -9.2, "upper_mark_eV": -0.6}, "U 5f": {"electrons_per_atom": 3.0, "centre_eV": -0.67, "lower_mark_eV": -2.2, "upper_mark_eV": -0.2}, "Fe 3d": {"electrons_per_atom": 6.9, "centre_eV": -2.19, "lower_mark_eV": -4.0, "upper_mark_eV": -0.6}, "Ge 4s": {"electrons_per_atom": 1.3, "centre_eV": -8.7, "lower_mark_eV": -10.9, "upper_mark_eV": -4.4}, "Ge 4p": {"electrons_per_atom": 2.6, "centre_eV": -3.2, "lower_mark_eV": -7.2, "upper_mark_eV": -1.0}}, "states_at_the_fermi_level_per_eV_per_atom": 0.6, "mean_states_per_eV_per_atom_in_ranges_from_the_fermi_level": {"−1.5 to 0 eV": 1.02, "−0.3 to 0 eV": 0.88, "0 to 0.3 eV": 0.52, "0 to 1.5 eV": 1.09}, "shares_at_the_fermi_level_percent": {"U 5f": 51, "Fe 3d": 20, "U 6d": 13, "Ge 4p": 12, "Ge 4s": 2, "the rest": 2}, "states_at_the_fermi_level_per_eV_per_atom_of_its_element": {"U 6d": 0.32, "U 5f": 1.21, "Fe 3d": 0.71, "Ge 4s": 0.022, "Ge 4p": 0.13}}, "ground_state": {"method": "r²SCAN", "program": "our DFT code", "energy_above_hull_meV_per_atom": 9, "magnetic_order": "ferrimagnetic"}, "repeats": [{"of": "the analysis of the shells", "report": ["Our own script projected VASP's r²SCAN states of our DFT code's structure on free atoms' orbitals, made orthogonal by Löwdin's method, so counts and shares are approximate.", "Filled states per atom, of the shells that this analysis covers, with their centre, and in brackets their mean energies around the 10% and the 90% mark: U 6d, 2.8 electrons at −3.50 eV (−9.21 to −0.64); U 5f, 3.0 electrons at −0.68 eV (−2.25 to −0.18); Fe 3d, 6.9 electrons at −2.19 eV (−4.06 to −0.60); Ge 4s, 1.3 electrons at −8.70 eV (−10.91 to −4.32); Ge 4p, 2.6 electrons at −3.23 eV (−7.30 to −1.00).", "Energies are from the Fermi level, and states are counted down to −12 eV, or −17 for U 6d, Ge 4s and Ge 4p. A shell may have gaps between its marks, and a little weight in a distant band can pull either one far out. The d shell of U is wide enough to take in part of its neighbours' states, so its count can be too high.", "In reality the 5f states of U are much changed by spin–orbit coupling and by correlation, which are left out, so their figures are only a rough guide."]}, {"of": "the analysis of the Fermi level", "report": ["Our own script projected VASP's r²SCAN states of our DFT code's structure on free atoms' orbitals, made orthogonal by Löwdin's method, so counts and shares are approximate.", "States at the Fermi level, per eV and per atom of each element: U 6d 0.287, U 5f 1.225, Fe 3d 0.655, Ge 4s 0.020 and Ge 4p 0.119. So the states there are 12% U 6d, 53% U 5f, 19% Fe 3d, 2% Ge 4s, 12% Ge 4p and 2% in other orbitals. The d shell of U is wide enough to take in part of its neighbours' states, so its share can be too high.", "All the states, of both spins, per eV and atom: 0.581 at the Fermi level. Below it they average 0.883 over 0.3 eV and 1.010 over 1.5 eV, and above it 0.621 and 1.099.", "Within 1.5 eV of the Fermi level, and averaged over about 0.1 eV, that density is highest (1.77) at +1.20 eV. It is lowest (0.55) at +0.10 eV.", "In reality the 5f states of U are much changed by spin–orbit coupling and by correlation, which are left out, so their figures are only a rough guide."]}], "notes_on_the_results": {"notes": ["Within 1.5 eV of the Fermi level the density of states, per eV and atom and averaged over about 0.1 eV, is highest (1.78) at +1.15 eV. Within 1.5 eV of the Fermi level it is lowest (0.52) at +0.10 eV.", "The remaining notes are on the crystal's structure and ground state.", "The ground state's moments on uranium are the spins alone, without the orbital moments that spin–orbit coupling brings. The real moments on uranium, and their order, may be quite different, and in many such metals they vanish."]}, "run_times": {"this_property": ["Our DFT code, r²SCAN single point with density of states (12 atoms, 9×9×9 k-mesh, 16×16×16 k-mesh for the density of states, spin-polarised): 4.3 min on 16 vCPUs (AMD EPYC)."]}}